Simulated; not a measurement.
{"formula": "Fe3Al", "space_group": "Fm-3m", "property": "relaxed structure and ground state", "method": {"name": "vdW-DF2", "program": "VASP 6.6.1", "in_general": "The crystal is relaxed with density functional theory in VASP, a plane-wave PAW code, using vdW-DF2, a nonlocal van der Waals functional, with spin. DFT starts from a learned potential's guess (PET-MAD or PET-OMat) where that lies near the starting structure, and from the starting structure too where the guess goes far. A few collinear magnetic orders are tried wherever a moment survives, and the relaxation keeps the starting symmetry unless such an order lowers it. All this is at 0 K, for perfectly ordered crystals, without zero-point energy, spin–orbit coupling or a Hubbard U. VASP gives the energies, forces and stresses, and our own optimiser moves the atoms and the cell, with the stress corrected for the finite cutoff.", "caveats": ["This functional's exchange is a GGA's, which makes a magnetic insulator's gap far too narrow, or closes it. In our test rev-vdW-DF2 gave NiCl₂ 1.0 eV, where HSE06 gave 4.2."]}, "notes": ["This functional's exchange is a GGA's, which makes a magnetic insulator's gap far too narrow, or closes it. In our test rev-vdW-DF2 gave NiCl₂ 1.0 eV, where HSE06 gave 4.2."], "values": {"volume_Å3_per_atom": 12.45, "density_g_per_cm3": 6.49, "formation_energy_eV_per_atom": -0.195, "band_gap_eV": 0.0, "magnetic_order": "ferromagnetic", "net_spin_moment_μB_per_formula_unit": 5.96, "largest_atomic_spin_moment_μB": 2.4}, "structure": {"cell": {"a": 5.84}, "sites": [["Fe", "4a", 0, 0, 0], ["Fe", "8c", 0.25, 0.25, 0.25], ["Al", "4b", 0.5, 0.5, 0.5]], "relaxed_in": "vdW-DF2", "starting_structure": "a calculated one from the Materials Project", "before_relaxation": {"space_group": "Fm-3m", "cell": {"a": 5.774}, "sites": [["Fe", "4a", 0, 0, 0], ["Fe", "8c", 0.25, 0.25, 0.25], ["Al", "4b", 0.5, 0.5, 0.5]]}}, "notes_on_the_results": {"notes": ["Relaxed Fe₃Al: space group Fm-3m, 4 atoms in the primitive cell, 12.45 Å³ per atom, 6.49 g/cm³", "Neighbours: Fe1 has 8 Fe at 2.53 Å and 6 Al at 2.92 Å. Fe2 has 4 Al at 2.53 Å and 10 Fe (4 at 2.53 and 6 at 2.92 Å). Al has 14 Fe (8 at 2.53 and 6 at 2.92 Å).", "Formation energy: −0.195 eV per atom, from ferromagnetic bcc Fe (space group Im-3m) and fcc Al (space group Fm-3m).", "Magnetism: ferromagnetic, with a net moment of 5.96 μB per formula unit (μ₀M = 1.396 T). The moments within atomic spheres, whose radii are about 0.4 of each atom's shortest bond and so grow with it, are Fe1 2.40, Fe2 1.94, Al −0.09 μB.", "This is the lowest state found from 14 collinear starts. On the structure relaxed from parallel spins, rougher runs with fewer k-points give the states these energies in meV per Fe, by the share of pairs that are opposed: parallel, 0; 1/4 of Fe1–Fe2 at 2.53 Å and half of Fe2–Fe2 at 2.92 Å, +52; 1/4 of Fe1–Fe2 at 2.53 Å and 1/3 of Fe2–Fe2 at 2.92 Å, +67. With each relaxed and with the full k-points, the best other state lies 47 meV per Fe higher. The list leaves out further states, from +95 up.", "Band gap (vdW-DF2): none, so it is a metal. The density of states at the Fermi level, averaged over about 0.1 eV, is 0.86 per eV per atom. Its spin polarisation is 55%, in favour of the minority spin."]}, "run_times": {"this_calculation": ["VASP, vdW-DF2 single point, 16 runs: from 17 s (4 atoms, 5×5×5 k-mesh, spin-polarised, light settings) to 15 min (4 atoms, 8×8×8 k-mesh, spin-polarised, light settings) on 16 vCPUs, summing to 43 min.", "VASP, vdW-DF2 single point, 2 runs (16 atoms, spin-polarised): 5.1 min (128 k-points, light settings) and 12 min (240 k-points) on 32 vCPUs (AMD EPYC).", "The learned potential PET-OMat, finite-difference Hessian to precondition DFT's relaxation, 7 runs: from 7 s (8 atoms) to 8 s (16 atoms) on 4 vCPUs (Intel Xeon), summing to 55 s.", "VASP, vdW-DF2 relaxation, 5 runs (spin-polarised): from 2.5 min (4 atoms, 7×7×7 k-mesh, 3 steps) to 17 min (8 atoms, 245 k-points, 7 steps) on 16 vCPUs, summing to 48 min.", "VASP, vdW-DF2 relaxation, 2 runs (16 atoms, spin-polarised): 31 min (240 k-points, 4 steps) and 33 min (108 k-points, 7 steps) on 32 vCPUs (AMD EPYC).", "VASP, vdW-DF2 single point with band energies (4 atoms, 13×13×13 k-mesh, bands at 96 k-points, spin-polarised): 79 s on 16 vCPUs (Intel Xeon).", "Together these used 68 vCPU-hours."]}}